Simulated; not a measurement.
{"reaction": "[Co(H₂O)₆]²⁺ + C₆H₁₈N₄ ⇌ [Co(C₆H₁₈N₄)(H₂O)₂]²⁺ + 4 H₂O", "what": "Binding of C₆H₁₈N₄, to give Co(II) with 1 × triethylenetetramine, at a net charge of +2", "ligand": {"name": "triethylenetetramine", "as_a_neutral_molecule": "C₆H₁₈N₄", "SMILES_without_its_movable_protons,_and_with_its_donors_numbered": "[NH2:1]CC[NH:2]CC[NH:3]CC[NH2:4]"}, "about": "An equilibrium in water at 25 °C and infinite dilution, of the sort that decides what wet etches, cleans and polishes dissolve and keep in solution. A complex here has one central atom, and is given in its lowest form found, with whatever number of bound waters that has. Ions and ligands are crossed to fill series, so many of these species would really precipitate, polymerise or react further, or form too slowly to be seen, and none of that is considered.", "series": ["Binding of C₆H₁₈N₄, to give M(II) with 1 × triethylenetetramine, at a net charge of +2", "Binding of L, with a charge of 0, to give Co(II) with 1 × L, at a net charge of +2", "Binding of C₆H₁₈N₄, to give Co(II) with n × triethylenetetramine, at a net charge of +2"], "method": {"solvent": "There are two models of the water, both inside a continuum. The fuller one gives each solute 12 explicit outer waters, beyond any that are bound to its centre. The other has no outer waters. The continuum has no hydrogen bonds, and hydrates small or highly charged ions too weakly, so without outer waters a reaction that neutralises charge is often too favourable by many powers of ten.", "structures": "The learned potential OrbMol-v2, with a cheap continuum and corrections from DFT, searched the number of bound waters, the donors, the protons' places, the shape and the conformation. The lowest forms were then relaxed in B3LYP-D4 by PySCF, in C-PCM water with SMD's radii, with def2-SVP on H to F, def2-TZVP on heavier atoms (less the main groups' f functions), and diffuse functions on N, chalcogens and halogens. They were ranked by their free energy in ωB97M-V, the main method, less 8 kJ/mol for each bound water, which is our estimate of its gain from outer waters. The lowest was given outer waters, as were any close second and any likely form with one or two more bound waters, which may last only among outer ones. The lowest of those was then taken, by that method and the potential's vibrations, or by DFT's own where those were in doubt. It's used in every method. The model with no outer waters uses the form from which that cluster was begun, which needn't be its own lowest. Except under its clusters, a species is described below as it is with no outer waters.", "outer_waters": "The learned potential searched about 250 arrangements of the outer waters on that form, and B3LYP-D4 relaxed the whole of the likeliest cluster in which the solute keeps its protons and ligands. Its vibrations are from one-sided differences of DFT's forces, less the potential's estimate of their anharmonic error. A solute X has the chemical potential of X(H₂O)₁₂, less that of (H₂O)₁₂ at a twelfth of the liquid's concentration. One minimum so stands for the liquid's many arrangements. Bound waters may come off as it relaxes, which leaves more than 12 outer ones, and those further ones are subtracted at water's own chemical potential. The solute's conformation isn't searched again among the waters, so it may keep an inner hydrogen bond that they would really open. A free ligand, or an ion with only water's ligands, usually has the mean of two or three independent searches. Any CCSD(T) value with outer waters is ωB97M-V's, plus what CCSD(T) changes in the reaction without them, in which each proton is for this counted as H₃O⁺ less H₂O. There is none if a species has another form among the waters.", "free_energies": "All methods share the terms for nuclear motion: a rigid rotor with B3LYP-D4's unscaled harmonic vibrations, from differences of its forces, with Grimme's free-rotor entropy for modes under about 100 cm⁻¹. Small imaginary wavenumbers, which waters' nearly free turns often give, count as real. The terms include the spin's multiplicity and the symmetry number, which for a complex and its clusters is that of its donors on the nearest ideal polyhedron, halved if it's chiral and its ligand isn't. A linear complex has the whole molecule's, if that is larger. Other forms, conformers and orbital degeneracy aren't counted. Solutes are at 1 mol/L, and water is the pure liquid.", "energies": "Final energies are single points by PySCF, in the def2-TZVPD basis with density fitting, in SMD's continuum of water at 25 °C, with SMD18's radii for Br and I and at least 2 Å for each metal. Elements past Kr have def2's scalar-relativistic core potentials, and there is no other relativity, no spin–orbit coupling and no counterpoise correction. The second continuum is C-PCM, with 1.2 times the van der Waals radii (1.32 Å for H, and at least 2.4 Å for metals) and no surface tensions. The values in a vacuum are on the same structures. There most ions with two or more negative charges don't bind their last electrons, which only the basis holds in. Open shells are unrestricted. Several fillings of the centre's open shell were tried where its levels lie close.", "water": "With outer waters, a water molecule's chemical potential is the step from (H₂O)₁₂ to (H₂O)₁₃, by the means of about 16 searches of each. Without them, it's that of one molecule in the continuum, at 55.34 mol/L.", "properties": "Charges, spins and Wiberg's bond orders are of ωB97M-V's orbitals in SMD, in intrinsic atomic orbitals that are built on the free atoms' Hartree–Fock orbitals. The frontier levels are that calculation's too, where the lowest empty one is often a diffuse state, and the dipole is about the centre of mass.", "tests": "Of 464 species that were searched again with twice the starts, 13 came out over 14 kJ/mol lower with outer waters, which is 2.5 powers of ten in a constant, and 13 as much higher. The largest fall was 25 kJ/mol. Of 925 searches of outer waters on ions that had several, 1 ended over 25 kJ/mol above their middle one, or the lower of two. Such a stray is left out, but wouldn't be noticed in a complex with a ligand, which nearly always has only one. In 189 reactions with no outer waters, ωB97M-V/def2-QZVPPD was 2.9 kJ/mol from the main method on average (4.2% of their free energies' mean size). In 189 reactions with no outer waters, ωB97M-V by Psi4 was 0.9 kJ/mol from the main method on average (1.3% of their free energies' mean size).", "runs": "The runs below include those on rival forms, whose warnings needn't apply to the forms that are used."}, "results": [{"model": "with 12 outer waters", "equation": "[Co(H₂O)₆]²⁺ + C₆H₁₈N₄ ⇌ [Co(C₆H₁₈N₄)(H₂O)₂]²⁺ + 4 H₂O", "known_error": "Against 553 binding constants that were measured, or follow from measured constants, ωB97M-V's values with 12 outer waters were 2.5 powers of ten off on average (50% of their mean size), with a mean error of +1.8. The other methods' average misses were: PBE0-D3(BJ) 3.3, r²SCAN-D4 2.9, CCSD(T) 2.5 (on 131). Between like-charged cases that differ only in the ion or the ligand, the 2741 changes were off by 67% of their measured mean size, and 92% of the 1754 of a power of ten or more had the right sign. Within one oxidation state, the 2708 changes were off by 67% of their measured mean size, and 92% of the 1736 of a power of ten or more had the right sign. The check of ωB97M-V, whose marks were 2 powers of ten, 50% and 85%, was missed. For the 80 with a ligand that we class, like this one, as binding by three or more donors, the mean error was +6.2, with a standard deviation of 4.0. For the 78 with this case's charges, the mean error was +2.4, with a standard deviation of 1.8. For the 52 with this ion, the mean error was +2.8, with a standard deviation of 2.4. For the 3 with this ligand, the mean error was +5.8.", "scatter": "Independent searches of one solute's outer waters scatter by about 6 kJ/mol, which here is a standard deviation of about 1.3 in the value.", "log₁₀ K of binding": {"ωB97M-V": 19.3, "PBE0-D3(BJ)": 21.1, "r²SCAN-D4": 18.4}, "agreement": "The 3 methods agree in sign, and span 2.7, or 14% of ωB97M-V's value. They share the structures and the model of the water, whose errors aren't in that spread."}, {"model": "with no outer waters", "equation": "[Co(H₂O)₆]²⁺ + C₆H₁₈N₄ ⇌ [Co(C₆H₁₈N₄)(H₂O)₂]²⁺ + 4 H₂O", "known_error": "Against 553 binding constants that were measured, or follow from measured constants, ωB97M-V's values with no outer waters were 9.3 powers of ten off on average (185% of their mean size), with a mean error of +9.3. The other methods' average misses were: PBE0-D3(BJ) 10.0, r²SCAN-D4 10.1, LC-ωPBE-D3(BJ) 10.4, CCSD(T) 9.1 (on 188). Between like-charged cases that differ only in the ion or the ligand, the 2741 changes were off by 121% of their measured mean size, and 93% of the 1754 of a power of ten or more had the right sign. Within one oxidation state, the 2708 changes were off by 120% of their measured mean size, and 93% of the 1736 of a power of ten or more had the right sign. The check of ωB97M-V, whose marks were 2 powers of ten, 50% and 85%, was missed. For the 80 with a ligand that we class, like this one, as binding by three or more donors, the mean error was +16.8, with a standard deviation of 9.9. For the 78 with this case's charges, the mean error was +4.3, with a standard deviation of 3.5. For the 52 with this ion, the mean error was +7.8, with a standard deviation of 5.1. For the 3 with this ligand, the mean error was +14.2.", "log₁₀ K of binding": {"ωB97M-V": 24.6, "PBE0-D3(BJ)": 26.6, "r²SCAN-D4": 24.4, "LC-ωPBE-D3(BJ)": 30.1}, "agreement": "The 4 methods agree in sign, and span 5.7, or 23% of ωB97M-V's value. They share the structures and the model of the water, whose errors aren't in that spread.", "in_another_continuum": {"ωB97M-V in C-PCM": 29.4}}], "free_energy's_parts_kJ_per_mol": {"ωB97M-V energy in a vacuum": -201.3, "ωB97M-V SMD solvation": 104.9, "B3LYP-D4 nuclear motion, with spin and symmetry": -44.3, "total with no outer waters": -140.6, "ωB97M-V change to the model with outer waters": 30.5, "total with 12 outer waters": -110.2}, "species": [{"species": "[Co(H₂O)₆]²⁺", "spin": "quartet", "spins_tried": ["quartet"], "ωB97M-V_⟨S²⟩": 3.754, "coordination_number": 6, "shape": "octahedral", "bonds_to_the_centre": [{"donor": "H₂O", "B3LYP-D4_lengths_Å": [2.112, 2.113, 2.113, 2.126, 2.126, 2.126], "ωB97M-V_bond_orders": [0.16, 0.16, 0.16, 0.16, 0.16, 0.16]}], "ωB97M-V_charges_e": {"Co": 1.44, "H₂O, on average": 0.09}, "ωB97M-V_spin_on_the_centre": 2.8, "most_positive_proton": {"on": "O", "ωB97M-V_charge_e": 0.436, "B3LYP-D4_bond_length_Å": 0.971}, "ωB97M-V_levels_eV": {"highest filled": -10.672, "lowest empty": 0.311}, "ωB97M-V_dipole_D": 8.37, "ωB97M-V_SMD_solvation_energy_kJ_per_mol": -928.8, "B3LYP-D4_zero_point_energy_kJ_per_mol": 384.8, "B3LYP-D4_symmetric_stretch_of_the_bonds_to_the_centre_cm⁻¹": 346, "symmetry_number": 24, "searched": {"relaxations by the learned potential": 396, "constitutions ranked by DFT": 13, "forms that DFT began to relax": 12}, "other_forms": [{"form": "[Co(H₂O)₅]²⁺", "spin": "quartet", "shape": "trigonal bipyramidal", "donors": {"H₂O": 5}, "free_energy_above_it_with_no_outer_waters_kJ_per_mol": {"ωB97M-V": 27.5, "PBE0-D3(BJ)": 23.6, "r²SCAN-D4": 29.8, "LC-ωPBE-D3(BJ)": 21.7}}], "its_clusters_with_outer_waters": [{"hydrogen_bonds_given_to_the_outer_waters": 12, "hydrogen_bonds_taken_from_them": 6, "ωB97M-V_charge_on_them_e": 0.52, "B3LYP-D4_bonds_to_the_centre_Å": {"H₂O": [2.138, 2.142, 2.143, 2.153, 2.156, 2.156]}, "ωB97M-V_chemical_potential_less_that_with_no_outer_waters_kJ_per_mol": -12.3}, {"hydrogen_bonds_given_to_the_outer_waters": 12, "hydrogen_bonds_taken_from_them": 3, "ωB97M-V_charge_on_them_e": 0.63, "B3LYP-D4_bonds_to_the_centre_Å": {"H₂O": [2.072, 2.134, 2.137, 2.148, 2.15, 2.172]}, "ωB97M-V_chemical_potential_less_that_with_no_outer_waters_kJ_per_mol": -23.4}, {"hydrogen_bonds_given_to_the_outer_waters": 12, "hydrogen_bonds_taken_from_them": 4, "ωB97M-V_charge_on_them_e": 0.59, "B3LYP-D4_bonds_to_the_centre_Å": {"H₂O": [2.073, 2.13, 2.151, 2.156, 2.162, 2.167]}, "ωB97M-V_chemical_potential_less_that_with_no_outer_waters_kJ_per_mol": -14.9}]}, {"species": "C₆H₁₈N₄", "spin": "singlet", "most_positive_proton": {"on": "N", "ωB97M-V_charge_e": 0.29, "B3LYP-D4_bond_length_Å": 1.02}, "ωB97M-V_most_negative_donor's_charge_e": -0.72, "ωB97M-V_levels_eV": {"highest filled": -8.602, "lowest empty": 1.376}, "ωB97M-V_dipole_D": 4.63, "ωB97M-V_SMD_solvation_energy_kJ_per_mol": -67.5, "B3LYP-D4_zero_point_energy_kJ_per_mol": 678.5, "symmetry_number": 1, "searched": {"relaxations by the learned potential": 220, "constitutions ranked by DFT": 1, "forms that DFT began to relax": 5}, "its_clusters_with_outer_waters": [{"hydrogen_bonds_given_to_the_outer_waters": 1, "hydrogen_bonds_taken_from_them": 4, "ωB97M-V_charge_on_them_e": -0.45, "ωB97M-V_chemical_potential_less_that_with_no_outer_waters_kJ_per_mol": 5.8}, {"hydrogen_bonds_given_to_the_outer_waters": 3, "hydrogen_bonds_taken_from_them": 4, "ωB97M-V_charge_on_them_e": -0.43, "ωB97M-V_chemical_potential_less_that_with_no_outer_waters_kJ_per_mol": 3.6}, {"hydrogen_bonds_given_to_the_outer_waters": 0, "hydrogen_bonds_taken_from_them": 4, "ωB97M-V_charge_on_them_e": -0.45, "ωB97M-V_chemical_potential_less_that_with_no_outer_waters_kJ_per_mol": 2.7}]}, {"species": "[Co(C₆H₁₈N₄)(H₂O)₂]²⁺", "spin": "quartet", "spins_tried": ["quartet", "doublet"], "ωB97M-V_⟨S²⟩": 3.756, "coordination_number": 6, "shape": "octahedral", "opposite_each_other": ["H₂O and amine N (like atom 2) of C₆H₁₈N₄", "H₂O and amine N (like atom 2) of C₆H₁₈N₄", "amine N (like atom 1) of C₆H₁₈N₄ and amine N (like atom 1) of C₆H₁₈N₄"], "bonds_to_the_centre": [{"donor": "amine N (like atom 1) of C₆H₁₈N₄", "B3LYP-D4_lengths_Å": [2.155, 2.163], "ωB97M-V_bond_orders": [0.2, 0.2]}, {"donor": "amine N (like atom 2) of C₆H₁₈N₄", "B3LYP-D4_lengths_Å": [2.174, 2.184], "ωB97M-V_bond_orders": [0.2, 0.2]}, {"donor": "H₂O", "B3LYP-D4_lengths_Å": [2.195, 2.202], "ωB97M-V_bond_orders": [0.13, 0.13]}], "ωB97M-V_charges_e": {"Co": 1.34, "C₆H₁₈N₄": 0.5, "H₂O, on average": 0.08}, "ωB97M-V_spin_on_the_centre": 2.75, "most_positive_proton": {"on": "O", "ωB97M-V_charge_e": 0.431, "B3LYP-D4_bond_length_Å": 0.97}, "ωB97M-V_levels_eV": {"highest filled": -9.016, "lowest empty": 0.659}, "ωB97M-V_dipole_D": 3.02, "ωB97M-V_SMD_solvation_energy_kJ_per_mol": -768.2, "B3LYP-D4_zero_point_energy_kJ_per_mol": 828.9, "symmetry_number": 1.0, "searched": {"relaxations by the learned potential": 528, "constitutions ranked by DFT": 58, "forms that DFT began to relax": 18}, "other_forms": [{"form": "[Co(C₆H₁₈N₄)(H₂O)]²⁺", "spin": "quartet", "shape": "trigonal bipyramidal", "donors": {"amine N (like atom 1) of C₆H₁₈N₄": 2, "amine N (like atom 2) of C₆H₁₈N₄": 2, "H₂O": 1}, "free_energy_above_it_with_no_outer_waters_kJ_per_mol": {"ωB97M-V": 4.0, "PBE0-D3(BJ)": -2.2, "r²SCAN-D4": -0.4, "LC-ωPBE-D3(BJ)": -3.3}}, {"form": "[Co(C₆H₁₈N₄)(H₂O)]²⁺", "spin": "doublet", "shape": "square pyramidal", "donors": {"amine N (like atom 1) of C₆H₁₈N₄": 2, "amine N (like atom 2) of C₆H₁₈N₄": 2, "H₂O": 1}, "free_energy_above_it_with_no_outer_waters_kJ_per_mol": {"ωB97M-V": 20.0, "PBE0-D3(BJ)": 22.2, "r²SCAN-D4": -7.9, "LC-ωPBE-D3(BJ)": -4.7}}], "B3LYP-D4_harmonic_wavenumbers_cm⁻¹": "22 64 74 84 106 131 132 156 178 194 206 221 251 255 261 272 301 309 326 361 372 380 413 444 464 493 515 564 566 568 607 641 788 829 858 875 898 911 944 952 988 996 1020 1026 1057 1070 1074 1084 1112 1123 1148 1184 1223 1270 1283 1294 1310 1316 1325 1351 1377 1384 1394 1410 1417 1449 1452 1462 1467 1472 1472 1483 1485 1588 1589 1597 1603 3032 3033 3046 3048 3055 3061 3096 3103 3110 3119 3125 3134 3476 3482 3508 3527 3550 3553 3756 3760 3835 3837", "B3LYP-D4_atoms_Å": "Co 0.000 0.000 0.000; N -1.605 -0.936 1.108; C -2.534 -1.645 0.203; C -1.772 -2.165 -1.010; N -0.956 -1.099 -1.627; C -1.684 -0.151 -2.500; C -2.126 1.107 -1.750; N -1.001 1.665 -0.976; C -0.022 2.419 -1.789; C 1.353 2.366 -1.143; N 1.710 0.953 -0.902; H -2.118 -0.277 1.697; H -1.164 -1.598 1.750; H -3.316 -0.940 -0.108; H -3.037 -2.484 0.709; H -2.478 -2.600 -1.738; H -1.082 -2.963 -0.696; H -0.227 -1.547 -2.184; H -1.003 0.127 -3.316; H -2.563 -0.632 -2.959; H -2.523 1.839 -2.475; H -2.934 0.879 -1.044; H -1.372 2.282 -0.251; H -0.345 3.463 -1.935; H 0.033 1.952 -2.783; H 1.341 2.886 -0.173; H 2.089 2.877 -1.785; H 1.951 0.499 -1.787; H 2.544 0.891 -0.315; O 0.583 1.073 1.833; O 1.251 -1.690 0.629; H 0.497 2.039 1.817; H 0.158 0.792 2.659; H 0.951 -2.578 0.375; H 2.193 -1.660 0.397", "forms_compared_with_outer_waters": {"about": "Each is from its own search, and as DFT left it. Their free energies are by ωB97M-V and the learned potential's vibrations, and are unsure by about 10 kJ/mol. ", "forms": [{"form": "[Co(C₆H₁₈N₄)(H₂O)₂]²⁺", "spin": "quartet", "shape": "octahedral", "donors": {"amine N (like atom 1) of C₆H₁₈N₄": 2, "amine N (like atom 2) of C₆H₁₈N₄": 2, "H₂O": 2}, "free_energy_kJ_per_mol": 0}, {"form": "[Co(C₆H₁₈N₄)(H₂O)]²⁺", "spin": "doublet", "shape": "square pyramidal", "donors": {"amine N (like atom 1) of C₆H₁₈N₄": 2, "amine N (like atom 2) of C₆H₁₈N₄": 2, "H₂O": 1}, "free_energy_kJ_per_mol": 30}]}, "its_clusters_with_outer_waters": [{"hydrogen_bonds_given_to_the_outer_waters": 7, "hydrogen_bonds_taken_from_them": 2, "ωB97M-V_charge_on_them_e": 0.27, "B3LYP-D4_bonds_to_the_centre_Å": {"amine N (like atom 1) of C₆H₁₈N₄": [2.154, 2.174], "amine N (like atom 2) of C₆H₁₈N₄": [2.184, 2.19], "H₂O": [2.16, 2.191]}, "ωB97M-V_chemical_potential_less_that_with_no_outer_waters_kJ_per_mol": -18.5}], "the_first_cluster's_B3LYP-D4_atoms_Å": "Co 0.000 0.000 0.000; N -1.648 -1.090 0.908; C -2.537 -1.669 -0.116; C -1.743 -1.969 -1.384; N -0.938 -0.804 -1.801; C -1.670 0.274 -2.499; C -2.158 1.364 -1.542; N -1.065 1.798 -0.655; C -0.104 2.727 -1.283; C 1.272 2.574 -0.651; N 1.670 1.158 -0.714; H -2.172 -0.468 1.530; H -1.251 -1.828 1.492; H -3.339 -0.950 -0.329; H -3.023 -2.594 0.236; H -2.426 -2.291 -2.189; H -1.041 -2.793 -1.188; H -0.202 -1.142 -2.419; H -0.978 0.714 -3.231; H -2.528 -0.129 -3.063; H -2.563 2.206 -2.133; H -2.973 0.993 -0.909; H -1.463 2.241 0.174; H -0.451 3.771 -1.211; H -0.033 2.481 -2.353; H 1.240 2.877 0.405; H 1.991 3.235 -1.164; H 1.907 0.887 -1.676; H 2.506 0.997 -0.151; O 0.462 0.787 1.957; O 1.335 -1.708 0.321; H -0.024 1.618 2.184; H 0.291 0.156 2.702; H 1.013 -2.296 1.051; H 2.246 -1.425 0.599; O 3.065 1.214 2.592; H 3.401 2.060 2.213; H 2.129 1.137 2.279; O 4.047 3.534 1.448; H 4.133 3.392 0.492; H 3.413 4.265 1.524; O 3.818 -0.897 1.040; H 4.314 -1.549 1.558; H 3.652 -0.139 1.657; O 0.199 -0.894 4.083; H -0.671 -0.611 4.452; H 0.880 -0.405 4.596; O 2.041 0.914 5.125; H 2.691 0.830 5.838; H 2.554 1.094 4.299; O -0.383 2.341 5.326; H -1.029 1.602 5.330; H 0.495 1.899 5.302; O 2.147 -0.103 -3.464; H 2.074 -1.005 -3.071; H 3.036 -0.068 -3.846; O 0.366 -3.074 2.455; H 0.362 -2.365 3.142; H 0.887 -3.801 2.827; O 1.745 -2.564 -2.257; H 1.619 -2.359 -1.299; H 2.488 -3.184 -2.293; O -3.029 1.191 2.481; H -3.910 1.591 2.427; H -2.394 1.944 2.481; O -0.938 2.954 2.754; H -0.755 3.865 2.480; H -0.712 2.886 3.721; O -2.175 0.207 4.887; H -2.868 -0.177 5.445; H -2.617 0.508 4.054"}], "run_times": ["a search by a learned potential (OrbMol-v2, with a cheap continuum), with single points by B3LYP-D4 in C-PCM water in PySCF, 3 runs (3 to 22 atoms): 18 to 286 s each on 8 vCPUs (AMD EPYC).", "relaxation of the likeliest forms by B3LYP-D4 in C-PCM water, in PySCF, 3 runs (22 to 28 atoms): 279 to 1,046 s each on 8 vCPUs (AMD EPYC, Intel Xeon).", "a search by a learned potential (OrbMol-v2, with a cheap continuum), with single points and forces by B3LYP-D4 in C-PCM water in PySCF (22 atoms): 264 s on 8 vCPUs (AMD EPYC).", "relaxation of the likeliest forms by B3LYP-D4 in C-PCM water, in PySCF (3 atoms): 17 s on 4 vCPUs (AMD EPYC).", "vibrations by B3LYP-D4 in C-PCM water, in PySCF (3 atoms): 5 s on 4 vCPUs (AMD EPYC).", "def2-TZVPD single points in PySCF, in four functionals in SMD water, and in ωB97M-V also in C-PCM and a vacuum, 10 runs (3 to 29 atoms): 11 to 1,612 s each on 4 vCPUs (AMD EPYC, Intel Xeon).", "vibrations by B3LYP-D4 in C-PCM water, in PySCF, 3 runs (16 to 28 atoms): 251 to 582 s each on 16 vCPUs (AMD EPYC, Intel Xeon).", "a search of outer waters by a learned potential (OrbMol-v2, with a cheap continuum), 8 runs (55 to 71 atoms): 924 to 1,874 s each on 32 vCPUs (AMD EPYC, Intel Xeon).", "relaxation with outer waters by B3LYP-D4 in C-PCM water, in PySCF, 6 runs (55 to 64 atoms): 841 to 1,806 s each on 16 vCPUs (AMD EPYC, Intel Xeon).", "def2-TZVPD single points in PySCF, in three functionals in SMD water, 3 runs (55 atoms): 1,372 to 1,709 s each on 16 vCPUs (AMD EPYC).", "vibrations with outer waters by B3LYP-D4 in C-PCM water, in PySCF, 25 runs (55 to 71 atoms): 1,474 to 5,135 s each on 32 vCPUs (AMD EPYC, Intel Xeon).", "a search by a learned potential (OrbMol-v2, with a cheap continuum), with single points by B3LYP-D4 in C-PCM water in PySCF (28 atoms): 224 s on 16 vCPUs (AMD EPYC).", "def2-TZVPD single points in PySCF, in three functionals in SMD water, 5 runs (64 to 71 atoms): 845 to 2,959 s each on 32 vCPUs (AMD EPYC, Intel Xeon).", "a search by a learned potential (OrbMol-v2, with a cheap continuum), with single points and forces by B3LYP-D4 in C-PCM water in PySCF, 2 runs (44 atoms): 3,032 to 3,231 s each on 16 vCPUs (AMD EPYC, Intel Xeon).", "relaxation of the likeliest forms by B3LYP-D4 in C-PCM water, in PySCF, 2 runs (38 to 41 atoms): 2,634 to 3,121 s each on 16 vCPUs (AMD EPYC).", "def2-TZVPD single points in PySCF, in four functionals in SMD water, and in ωB97M-V also in C-PCM and a vacuum, 7 runs (32 to 38 atoms): 944 to 1,466 s each on 8 vCPUs (AMD EPYC, Intel Xeon).", "vibrations by B3LYP-D4 in C-PCM water, in PySCF, 3 runs (32 to 35 atoms): 1,124 to 1,199 s each on 32 vCPUs (AMD EPYC, Intel Xeon).", "relaxation with outer waters by B3LYP-D4 in C-PCM water, in PySCF, 2 runs (68 to 71 atoms): 1,544 to 1,696 s each on 32 vCPUs (AMD EPYC)."]}